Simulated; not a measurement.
{"formula": "Fe5CoGa2", "space_group": "Pbam", "property": "magnetocrystalline anisotropy and orbital moments", "method": {"name": "r²SCAN with spin–orbit coupling, in the projected form, by second variation, summed by tetrahedra, without the spins' canting", "program": "dft", "known_error": "On 20 ferromagnetic metals in our tests, given their measured structures and orders, it had the measured easy direction for 16 and the anisotropy constant within a factor of two for 10, but another order can reverse its sign. r²SCAN has no unique form for spins that can tilt. On 60 random magnets with small cells, in the DFT code but with smearing, older PAW data and coarser k-meshes, the spin–orbit part in its multicollinear form, which we trust less, differed from the projected form's by a median of 21%, and had the other sign for 6."}, "notes": ["The anisotropy field is 2K/M, the magnetic hardness is √(K/μ₀M²), and the bound on the energy product is for a coercivity as large as that field.", "The anisotropy is for 0 K, and includes the dipolar energy. We haven't tested the orbital moments against measurements.", "An element's sites are numbered as they come in the structure.", "The remaining notes are on the crystal's structure and ground state.", "r²SCAN puts the magnetic metals Cr, Fe and Co too low in energy beside many of their compounds, so one that has been made can seem unstable, most of all where that element is among its competing phases.", "r²SCAN can give a metal moments that are too large, or that the real one lacks, and can choose the wrong order."], "structure": {"cell": {"a": 5.16, "b": 10.329, "c": 3.623}, "sites": [["Fe", "2a", 0, 0, 0], ["Fe", "4g", 0.0059, 0.253, 0], ["Fe", "4h", 0.2467, 0.8754, 0.5], ["Co", "2c", 0, 0.5, 0], ["Ga", "4h", 0.2473, 0.625, 0.5]], "relaxed_in": "r²SCAN", "starting_structure": "a calculated one from the Alexandria database"}, "values": {"anisotropy_constant_MJ_per_m3": 0.089, "anisotropy_energy_meV_per_magnetic_atom": 0.0089, "easy_axis": "a", "hard_axis": "b", "direction_is_clear_of_the_k_point_error": true, "anisotropy_field_T": 0.13, "magnetic_hardness_parameter": 0.19, "bound_on_the_energy_product_kJ_per_m3": 165, "spin_magnetisation_T": 1.73, "orbital_moments_μB": {"spins along a": {"Fe1": 0.055, "Fe2": 0.054, "Fe3": 0.057, "Co": 0.075}, "spins along c": {"Fe1": 0.058, "Fe2": 0.059, "Fe3": 0.052, "Co": 0.077}}}, "ground_state": {"method": "r²SCAN", "program": "dft", "energy_above_hull_meV_per_atom": 24, "magnetic_order": "ferromagnetic"}, "notes_on_the_results": {"notes": ["Spin–orbit coupling is added to the collinear state by second variation. In r²SCAN the spin moments within atomic spheres are Fe1 2.73, Fe2 2.69, Fe3 2.70, Co 1.78, Ga −0.15 μB. The magnetic atoms are taken to be those of Fe1, Fe2, Fe3 and Co.", "The easiest direction is a. Spins along c cost 0.0089 meV per magnetic atom more, and along b, the hardest, 0.0144. The barrier between the first two is K = 0.089 MJ/m³, to within about 0.022 from the k-points and how they are summed.", "In meV per magnetic atom, the energy along c less that along a is made of +0.0170 from spin–orbit coupling in second variation with smearing, −0.0043 from removing the smearing and −0.0037 from the dipolar fields between the atoms (without a sample's shape). Half the change in each element's spin–orbit energy is Fe +0.0230, Co −0.0044, Ga −0.0016. That splits what two elements cause together equally between them, and would add up to the first part if second order were exact.", "Orbital moments are means over a site's atoms, projected on orthogonalised (Löwdin) atomic orbitals, in second variation, and positive where parallel to the atom's spin.", "The dipolar part is summed over the spin density of the run without spin–orbit coupling. It leaves out each atom's field on itself, taking an atom to be all the points that lie nearest to it. With touching spheres as the atoms, it would be −0.0036 meV per magnetic atom, in place of −0.0037.", "In its projected form, r²SCAN sees the spin density only along the direction that is being tested, so a tilt of the spins away from that direction has no exchange field. Symmetry lets the spins cant when they lie along some of these directions. The projected form leaves out the energy of that canting, which can exceed the whole anisotropy, and reverse its sign.", "The finest k-mesh has 1,728 points. The directions' energies are summed on it by tetrahedra, which have no smearing but converge more slowly with the k-mesh. The density, the spin and orbital moments and the elements' shares have a Gaussian smearing of 0.1 eV. The PAW data and the cutoff, of 561 eV, are the defaults of the DFT code."]}, "run_times": {"this_property": ["r²SCAN single point (16 atoms, 216 k-points, spin-polarised): 25 s on 8 vCPUs (Intel Xeon).", "NumPy and SciPy, dipolar sum over the spin density: 6 s on 8 vCPUs (Intel Xeon).", "r²SCAN single point with force-theorem magnetic anisotropy, continued from the converged state (16 atoms, 216 k-points, 1,728-point k-mesh for the non-self-consistent bands, spin-polarised): 5.4 min on 8 vCPUs (Intel Xeon).", "Together these used 47 vCPU-minutes."]}}